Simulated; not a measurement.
{"formula": "C22H18F4I2N2S2", "space_group": "P-1", "property": "band gap", "method": {"name": "HSE06, without phonons or spin–orbit coupling, but for the values that name the coupling", "program": "dft", "known_error": ""}, "notes": ["HSE06's band edges were sought on its k-mesh, at points where the ground state's bands lie at or near their edges, and where its own levels pointed to a narrower gap. So a place that symmetry doesn't fix is usually taken from those bands, and is only rough.", "The change that spin–orbit coupling makes to the gap is from HSE06 made self-consistent with it.", "Coordinates of k are in the reciprocal axes of the conventional cell."], "structure": {"cell": {"a": 8.031, "b": 8.425, "c": 9.251, "alpha": 100.07, "beta": 92.2, "gamma": 111.11}, "sites": [["C", "2i", 0.0346, 0.4202, 0.207], ["C", "2i", 0.1359, 0.8308, 0.5999], ["C", "2i", 0.1454, 0.6024, 0.7396], ["C", "2i", 0.225, 0.7191, 0.6475], ["C", "2i", 0.2421, 0.5074, 0.7846], ["C", "2i", 0.3441, 0.974, 0.072], ["C", "2i", 0.3943, 0.7373, 0.6029], ["C", "2i", 0.4079, 0.5218, 0.737], ["C", "2i", 0.4139, 0.1157, 0.005], ["C", "2i", 0.4321, 0.8588, 0.0653], ["C", "2i", 0.4841, 0.6372, 0.6455], ["H", "2i", 0.0467, 0.4737, 0.1072], ["H", "2i", 0.0567, 0.2982, 0.1832], ["H", "2i", 0.0817, 0.3785, 0.5035], ["H", "2i", 0.0914, 0.1769, 0.5131], ["H", "2i", 0.1449, 0.5124, 0.2882], ["H", "2i", 0.1856, 0.4205, 0.859], ["H", "2i", 0.4547, 0.831, 0.5348], ["H", "2i", 0.3854, 0.3483, 0.3905], ["H", "2i", 0.4784, 0.4457, 0.774], ["N", "2i", 0.0268, 0.2476, 0.472], ["S", "2i", 0.2408, 0.0477, 0.6408], ["I", "2i", 0.1169, 0.9392, 0.1834], ["F", "2i", 0.334, 0.2301, 0.0064], ["F", "2i", 0.3698, 0.72, 0.1276]], "relaxed_in": "r²SCAN+rVV10", "starting_structure": "a measured one from the Crystallography Open Database"}, "values": {"band_gap_eV": 3.51, "gap_type": "indirect, but nearly direct", "valence_top_at": "zone-boundary point k = (0.5, −0.5, 0.5)", "conduction_bottom_at": "near k = (−0.4, 0.5, 0.29)", "least_direct_gap_eV": 3.52, "least_direct_gap_at": "zone-boundary point k = (0.5, −0.5, 0.5)", "band_gap_with_spin_orbit_eV": 3.47, "gap_type_with_spin_orbit": "direct, or nearly so", "least_direct_gap_with_spin_orbit_eV": 3.47}, "ground_state": {"method": "r²SCAN+rVV10", "program": "dft", "energy_above_hull_meV_per_atom": 266, "band_gap_eV": 2.73, "band_gap_with_spin_orbit_eV": 2.7, "magnetic_order": "none"}, "notes_on_the_results": {"notes": ["At their nearest, the two edges' k-points lie 0.16 Å⁻¹ apart.", "The remaining notes are on the crystal's structure and ground state.", "Its volume ends 8% smaller than in the measured structure from which it began. The calculation leaves out thermal and zero-point expansion."]}, "run_times": {"this_property": ["HSE06 single point with band energies (50 atoms, 18 k-points, bands at 8 k-points): 27 s on 32 vCPUs (Intel Xeon).", "HSE06 single point with band energies (50 atoms, 8 k-points, bands at 3 k-points): 22 s on 16 vCPUs (Intel Xeon).", "HSE06+SOC single point with band energies (50 atoms, 8 k-points, bands at 3 k-points): 3.3 min on 32 vCPUs (Intel Xeon).", "Together these used 2.1 vCPU-hours."]}}